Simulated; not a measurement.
{"formula": "Ag2BeSnS4", "space_group": "I-4", "property": "surface energy and band edges", "of": {"face": "(1 0 0)", "termination": "S, with S at 0.37 Å beneath it as cut"}, "method": {"name": "r²SCAN on a slab, with HSE06 for the band edges that are marked so", "program": "dft", "known_error": "In our tests on ten faces, ionisation energies were on average 0.4 eV off in HSE06 and 0.8 in r²SCAN, and up to 1.1 and 1.7 too low (MgO), and seven faces' affinities 0.3 and 0.4 eV off on average, and up to 0.9 and 1.2; the surface energy is untested."}, "notes": ["The band edges are the crystal's own, and leave out the face's states in the gap.", "The cut isn't flat, but goes round some atoms.", "The cut breaks 10.1 Ag–S (2.55 to 2.57 Å) and 3.4 Be–S (2.12 Å) bonds per nm², for the two new faces together.", "The slab is bare and stoichiometric. A learned potential (PET-OMat) chose its cut and starting positions, from which r²SCAN relaxed it, with its middle held. A reconstruction may have been missed.", "The values leave out spin–orbit coupling.", "The remaining notes are on the crystal's structure and ground state.", "r²SCAN puts Cu's and Ag's filled d levels too high, so such a compound's gap is typically 0.6 to 1.1 eV too narrow, and can close."], "values": {"surface_energy_J_per_m2": 0.59, "ionisation_energy_eV": 6.77, "electron_affinity_eV": 5.36, "ionisation_energy_hse06_eV": 7.27, "electron_affinity_hse06_eV": 5.19, "gap_at_face_eV": 1.09, "filled_surface_states_above_valence_top_eV": 0.33, "tensile_surface_stress_averaged_over_directions_N_per_m": -0.4, "outer_atoms_move_out_from_slab_middle_A": {"S": 0.13}}, "structure": {"cell": {"a": 5.734, "c": 10.32}, "sites": [["Ag", "2a", 0, 0, 0], ["Ag", "2c", 0, 0.5, 0.25], ["Be", "2b", 0, 0, 0.5], ["Sn", "2d", 0, 0.5, 0.75], ["S", "8g", 0.2079, 0.2273, 0.6133]], "relaxed_in": "r²SCAN", "starting_structure": "a calculated one from the Alexandria database", "slab": {"atoms": 48, "thickness_A": 17.2, "surface_cell": {"a": 5.73, "b": 10.32, "gamma": 90.0}}}, "ground_state": {"method": "r²SCAN", "program": "dft", "energy_above_hull_meV_per_atom": 2, "magnetic_order": "none"}, "run_times": {"this_property": ["The learned potential PET-OMat, first guess at the structure, which DFT may not use (8 atoms): 12 s on 4 vCPUs (AMD EPYC).", "The learned potential PET-OMat, screening and relaxations of candidate slabs, 6 runs (at most 128 atoms): from 66 s (1 face) to 9.2 min (14 faces) on 16 vCPUs, summing to 17 min.", "r²SCAN single point, 35 runs: from 15 s (32 atoms, 6 k-points, cell with vacuum) to 16 min (96 atoms, 35 k-points, cell with vacuum) on 16 vCPUs, summing to 80 min.", "r²SCAN single point, 12 runs: from 11 s (8 atoms, 96 k-points) to 52 s (32 atoms, 8 k-points, cell with vacuum) on 4 vCPUs (Intel Xeon), summing to 5.1 min.", "r²SCAN relaxation in a fixed cell, 6 runs (cell with vacuum): from 22 s (48 atoms, 6 k-points, 6 steps) to 75 s (48 atoms, 12 k-points, 7 steps) on 16 vCPUs, summing to 4.6 min.", "r²SCAN single point with band energies, 3 runs (48 atoms, cell with vacuum): from 89 s to 2.1 min (both of those: 15 k-points, bands at 22 k-points) on 16 vCPUs (Intel Xeon), summing to 5.2 min.", "r²SCAN single point with band energies, 2 runs (8 atoms, bands at 1 k-point): 9 s (5×5×5 k-mesh) and 10 s (4×4×4 k-mesh) on 4 vCPUs (Intel Xeon).", "HSE06 single point with band energies (8 atoms, 5×5×5 k-mesh, bands at 3 k-points): 51 s on 16 vCPUs (Intel Xeon).", "HSE06 single point, 3 runs (32 atoms, 6 k-points, cell with vacuum): 2.5 to 3.1 min each on 16 vCPUs (Intel Xeon), summing to 8.2 min.", "Together these used 31 vCPU-hours.", "These runs were for 11 cuts of its faces together."]}}